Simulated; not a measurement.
{"formula": "AgAu4", "space_group": "Immm", "property": "orbital make-up of the electronic states", "method": {"name": "r²SCAN, with Löwdin's projections of the states", "program": "our DFT code", "known_error": "In our tests on 61 crystals, our DFT code and VASP agreed within 0.05 eV on a centre and 1 point on a share nine times in ten, but another choice of orbitals often changes a share by 10 to 60% of itself, and typically moves a centre by 0.1 eV, or by 0.3 for an early metal's d and 0.7 for a metal's p."}, "notes": ["Our DFT code projects the states on free atoms' orbitals, made orthogonal by Löwdin's method, and our own script averages over energy, so counts and shares are approximate.", "A shell's centre is the mean energy of the middle 80% of its filled states, over all its element's atoms, and its marks are the means around their 10% and 90% points. Its count includes its share of the bonds, so a formally empty shell has one too.", "Energies are from the Fermi level, and states are counted down to −12 eV. A shell may have gaps between its marks, so its centre is a mean and needn't be a level. Weight in a distant band can pull a mark far out, and the centre too.", "Densities of states are of both spins, and are converged to about 5%, except beside narrow peaks and in dips. Those at the Fermi level are averaged over about 0.1 eV, so beside a steep edge they take in its tail.", "These states are calculated without spin–orbit coupling, which would split Au 5d."], "caution": "Some of these results are doubtful; see the notes after them.", "values": {"filled_shells": {"Ag 4d": {"electrons_per_atom": 9.9, "centre_eV": -4.62, "lower_mark_eV": -6.3, "upper_mark_eV": -2.9}, "Au 5d": {"electrons_per_atom": 9.8, "centre_eV": -4.28, "lower_mark_eV": -6.3, "upper_mark_eV": -2.4}}, "states_at_the_fermi_level_per_eV_per_atom": 0.25, "mean_states_per_eV_per_atom_in_ranges_from_the_fermi_level": {"−1.5 to 0 eV": 0.26, "−0.3 to 0 eV": 0.25, "0 to 0.3 eV": 0.26, "0 to 1.5 eV": 0.26}, "shares_at_the_fermi_level_percent": {"Au 5d": 24, "Ag 4d": 4, "the rest": 72}, "states_at_the_fermi_level_per_eV_per_atom_of_its_element": {"Ag 4d": 0.046, "Au 5d": 0.075}}, "structure": {"cell": {"a": 2.9, "b": 4.139, "c": 14.536}, "sites": [["Ag", "2a", 0, 0, 0], ["Au", "4i", 0, 0, 0.1997], ["Au", "4i", 0, 0, 0.401]], "relaxed_in": "r²SCAN", "starting_structure": "a calculated one from the Alexandria database"}, "ground_state": {"method": "r²SCAN", "program": "our DFT code", "energy_above_hull_meV_per_atom": 8, "magnetic_order": "none"}, "notes_on_the_results": {"notes": ["Within 1.5 eV of the Fermi level the density of states, per eV and atom and averaged over about 0.1 eV, is highest (0.29) at −0.60 eV. Within 1.5 eV of the Fermi level it is lowest (0.25) at −0.05 eV.", "The rest of the states lies in shells that aren't named, such as most elements' outer s, or in no orbital, as between the atoms. At the Fermi level it is so large that the named shells are a poor description. Most metals' empty p shells aren't projected on, so their neighbours' counts and shares take in part of that weight."]}, "run_times": {"this_property": ["Our DFT code, r²SCAN single point with density of states (5 atoms, 12×12×12 k-mesh, 23×23×23 k-mesh for the density of states): 56 s on 16 vCPUs (Intel Xeon)."]}}